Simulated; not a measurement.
{"material": "amorphous Si₄₇N₂₅H₁₉C₉ at 2.020 g/cm³", "family": "covalent amorphous films", "design": {"base": "Si", "second": "N", "second_percent": 25, "third": "H", "third_percent": 19, "fourth": "C", "fourth_percent": 9, "packing": 79}, "nominal_atomic_percent": {"C": 9.0, "H": 19.0, "N": 25.0, "Si": 47.0}, "method": "One cell of this glass, which learned potentials quenched from the melt and DFT then relaxed. One cell's values scatter about the glass's. Springs hindered gas molecules from forming while it was hot, and where there is Si they also hinder any O from bonding to C or H. The density is an input. So fast a quench leaves far more dangling bonds than a real film has, and the composition may really crystallise or unmix. VASP then calculated the cells in r²SCAN+rVV10 at one k-point, without spin. A cell counts as relaxed if no force is over 0.15 eV/Å. A learned potential proposes how the ions follow a strain or a field, and directions in which it slides are pinned. That can leave one cell's modulus a fifth too high. The moduli are Voigt's averages, an upper bound. Neighbours are counted within 0.4 Å of the sum of their covalent radii but not across four-membered rings, and their means are over the atoms other than hydrogen. The mean bond length averages each kind of bond's median, and leaves out bonds to hydrogen. The formation energy is from the elements' crystals and molecules, whose runs had their own cutoff and k-meshes, with no correction. The electrons' responses are plain r²SCAN's. The spectrum is of independent electrons on a finer mesh, with the empty bands raised by HSE06's shift. The index is at 633 nm, from ε∞ in a finite field, with that spectrum's dispersion. A defect's absorption can pull a cell's index below √ε∞.", "check_against_measurements": {"summary": "Against measurements on deposited films, at their measured densities, this method's mean error, and its root-mean-square error in a change, were: Young's modulus 15% high and 31% (9 cases, and 4 with no value); index 31% high and 76% (10 cases, and 7 with no value); dielectric constant κ 4% low and 23% (13 cases, and 1 with no value). Over amorphous materials of all sorts, they were 1% high and 2% for 50 bond lengths, and 1% high and 13% for 53 coordination numbers. The index did no better than predicting no change. No formation energy or thermal conductivity was compared.", "properties": {"Young's modulus": {"bar": "missed, with an error in a change of 31%, against a bar of 22% and 143% for predicting no change", "least_change_taken_as_resolved": "37%"}, "dielectric constant κ": {"bar": "missed, with an error in a change of 23%, against a bar of 15% and 40% for predicting no change", "least_change_taken_as_resolved": "27%"}, "mean bond length": {"bar": "missed, with an error in a change of 2.7% among films, against a bar of 2% and 22% for predicting no change", "least_change_taken_as_resolved": "4%"}, "mean coordination number": {"bar": "missed, with an error in a change of 13% (15% among films), against a bar of 10% and 69% for predicting no change", "least_change_taken_as_resolved": "17%"}}, "failed": {"refractive index": "an error in a change of 76%, against a bar of 3.5% and 18% for predicting no change"}}, "atoms_in_the_cell": {"C": 10, "H": 22, "N": 28, "Si": 53}, "density_g_per_cm3": 2.02, "youngs_modulus_gpa": 93.406, "mean_coordination": 3.604, "mean_bond_length_angstrom": 1.916, "formation_energy_ev_per_atom": -0.36, "pressure_gpa": -3.657, "bulk_modulus_gpa": 45.869, "shear_modulus_gpa": 40.24, "failures": [], "structure_from_the_learned_potential": {"cubic_cell_side_angstrom": 11.848, "positions_angstrom": {"C": [[3.654, 1.235, 8.974], [10.758, 11.711, 2.303], [10.399, 10.017, 6.556], [3.826, 5.231, 7.213], [7.367, 6.131, 9.345], [5.672, 3.543, 9.092], [4.834, 2.631, 0.04], [2.881, 4.054, 9.982], [8.223, 10.836, 10.063], [0.053, 7.714, 7.723]], "H": [[3.281, 1.777, 3.751], [0.667, 6.997, 10.29], [2.868, 8.576, 4.268], [1.203, 0.909, 3.191], [1.662, 11.237, 9.889], [3.228, 11.152, 3.633], [5.603, 9.375, 5.596], [2.984, 4.505, 4.575], [1.369, 3.115, 2.599], [6.74, 6.701, 4.46], [8.321, 8.955, 5.109], [9.938, 8.038, 9.431], [7.24, 1.958, 5.664], [3.311, 6.896, 1.765], [2.718, 9.404, 9.196], [7.56, 11.002, 4.082], [11.505, 6.209, 5.355], [1.355, 10.589, 2.101], [10.466, 9.288, 3.79], [9.698, 0.395, 5.083], [10.787, 5.16, 1.224], [11.517, 10.087, 9.145]], "N": [[6.606, 5.159, 6.624], [0.969, 5.198, 8.379], [10.072, 1.306, 10.156], [5.389, 0.472, 4.501], [8.704, 7.465, 7.213], [6.541, 0.707, 8.442], [0.665, 10.714, 4.611], [8.897, 0.26, 0.655], [4.828, 2.606, 6.472], [11.178, 2.865, 8.17], [0.031, 0.765, 6.507], [9.218, 0.626, 7.666], [1.477, 10.337, 7.228], [11.611, 3.922, 10.726], [7.446, 10.079, 7.284], [2.039, 2.876, 7.258], [8.448, 3.18, 8.763], [3.021, 6.93, 9.256], [4.6, 10.466, 7.788], [5.739, 7.707, 7.616], [2.851, 0.537, 5.948], [8.921, 4.687, 11.279], [7.361, 1.75, 10.808], [5.213, 11.017, 10.468], [10.112, 5.461, 8.792], [10.624, 2.535, 0.756], [1.095, 1.745, 10.796], [3.24, 8.224, 6.913]], "Si": [[5.845, 2.039, 5.15], [8.714, 9.11, 6.526], [7.129, 6.615, 7.595], [2.628, 7.618, 5.384], [3.924, 1.294, 1.05], [9.704, 10.698, 1.252], [7.533, 1.919, 2.431], [11.439, 4.4, 8.939], [5.809, 9.419, 7.055], [11.802, 9.588, 7.778], [10.27, 0.048, 6.396], [2.365, 3.027, 1.502], [3.666, 0.497, 4.38], [6.44, 7.123, 0.822], [4.081, 7.018, 7.821], [11.339, 9.453, 4.978], [2.997, 9.696, 7.783], [6.985, 2.281, 9.198], [9.789, 1.324, 1.74], [6.659, 10.058, 10.814], [9.236, 9.371, 10.87], [6.095, 5.439, 4.918], [3.735, 5.56, 5.314], [6.095, 3.578, 3.398], [0.359, 7.434, 5.84], [6.55, 11.729, 3.266], [6.181, 9.834, 1.381], [1.796, 0.804, 9.468], [1.585, 3.406, 11.144], [10.126, 7.122, 8.232], [4.248, 6.219, 0.814], [4.497, 3.953, 1.516], [10.381, 4.199, 0.193], [3.4, 1.788, 7.089], [11.284, 2.062, 11.058], [4.992, 11.78, 8.914], [7.886, 11.443, 8.275], [6.68, 2.519, 0.343], [3.694, 5.765, 10.421], [9.724, 2.018, 8.593], [7.344, 7.755, 10.616], [8.682, 4.811, 9.543], [1.251, 6.837, 8.93], [5.965, 5.141, 10.118], [5.328, 4.106, 7.333], [8.629, 0.59, 10.896], [4.506, 11.035, 0.221], [4.252, 2.785, 10.045], [0.542, 11.444, 3.012], [2.424, 4.33, 8.12], [7.3, 4.822, 0.248], [1.311, 11.536, 5.998], [0.658, 1.858, 7.682]]}}, "structure_relaxed_by_dft": {"cubic_cell_side_angstrom": 11.848, "positions_angstrom": {"C": [[3.652, 1.236, 8.986], [10.787, 11.779, 2.3], [10.396, 10.024, 6.543], [3.829, 5.219, 7.208], [7.362, 6.142, 9.345], [5.666, 3.555, 9.096], [4.817, 2.632, 0.052], [2.874, 4.062, 9.97], [8.242, 10.864, 10.086], [0.051, 7.72, 7.716]], "H": [[3.292, 1.764, 3.75], [0.664, 6.975, 10.294], [2.92, 8.55, 4.263], [1.284, 0.905, 3.232], [1.692, 11.233, 9.903], [3.224, 11.13, 3.623], [5.603, 9.389, 5.608], [2.968, 4.499, 4.574], [1.293, 3.059, 2.556], [6.738, 6.699, 4.465], [8.288, 8.97, 5.117], [9.903, 7.988, 9.41], [7.26, 1.935, 5.668], [3.277, 6.865, 1.753], [2.693, 9.393, 9.232], [7.61, 10.975, 4.106], [11.511, 6.223, 5.334], [1.376, 10.621, 2.112], [10.477, 9.282, 3.784], [9.694, 0.433, 5.085], [10.813, 5.234, 1.202], [11.491, 10.114, 9.152]], "N": [[6.607, 5.143, 6.617], [0.969, 5.2, 8.34], [10.056, 1.336, 10.168], [5.401, 0.45, 4.485], [8.701, 7.451, 7.184], [6.54, 0.706, 8.462], [0.658, 10.72, 4.618], [8.896, 0.309, 0.689], [4.835, 2.59, 6.461], [11.182, 2.858, 8.166], [0.041, 0.752, 6.521], [9.223, 0.621, 7.682], [1.478, 10.32, 7.23], [11.608, 3.946, 10.71], [7.45, 10.069, 7.319], [2.041, 2.864, 7.25], [8.442, 3.184, 8.761], [3.021, 6.916, 9.247], [4.594, 10.448, 7.829], [5.737, 7.694, 7.603], [2.863, 0.521, 5.945], [8.915, 4.714, 11.277], [7.353, 1.779, 10.822], [5.228, 11.02, 10.503], [10.114, 5.447, 8.769], [10.61, 2.594, 0.747], [1.076, 1.766, 10.758], [3.229, 8.206, 6.924]], "Si": [[5.867, 2.024, 5.14], [8.707, 9.111, 6.529], [7.135, 6.608, 7.579], [2.645, 7.614, 5.386], [3.887, 1.233, 0.999], [9.701, 10.722, 1.281], [7.542, 1.919, 2.429], [11.445, 4.4, 8.917], [5.81, 9.421, 7.073], [11.787, 9.601, 7.791], [10.263, 0.061, 6.397], [2.337, 2.962, 1.507], [3.676, 0.472, 4.37], [6.415, 7.155, 0.775], [4.089, 7.0, 7.82], [11.34, 9.458, 4.977], [2.987, 9.672, 7.814], [6.975, 2.284, 9.205], [9.807, 1.369, 1.743], [6.696, 10.077, 10.814], [9.388, 9.422, 10.902], [6.105, 5.425, 4.908], [3.74, 5.538, 5.31], [6.092, 3.561, 3.387], [0.362, 7.441, 5.832], [6.597, 11.689, 3.276], [6.206, 9.846, 1.355], [1.811, 0.794, 9.477], [1.58, 3.415, 11.131], [10.116, 7.107, 8.217], [4.233, 6.209, 0.806], [4.442, 3.941, 1.516], [10.391, 4.251, 0.189], [3.413, 1.771, 7.09], [11.267, 2.09, 11.054], [4.992, 11.776, 8.949], [7.896, 11.435, 8.314], [6.667, 2.543, 0.351], [3.67, 5.764, 10.424], [9.721, 2.018, 8.598], [7.381, 7.797, 10.592], [8.682, 4.815, 9.531], [1.243, 6.834, 8.927], [5.959, 5.154, 10.115], [5.33, 4.093, 7.33], [8.624, 0.609, 10.931], [4.315, 10.93, 0.154], [4.247, 2.786, 10.053], [0.556, 11.477, 3.021], [2.423, 4.325, 8.106], [7.304, 4.86, 0.273], [1.319, 11.524, 6.002], [0.666, 1.849, 7.69]]}}, "run_times": ["melt and quenches on learned NEPs in LAMMPS, and an anneal on PET-MAD-S 1.6, 6 runs (113 to 115 atoms): 3,259 to 4,030 s each on 4 vCPUs (Intel Xeon).", "r²SCAN+rVV10 relaxation in VASP, 6 runs (113 to 115 atoms): 453 to 2,082 s each on 16 vCPUs (AMD EPYC, Intel Xeon).", "r²SCAN response to a field in VASP, 3 runs (113 to 114 atoms): 1,072 to 2,033 s each on 16 vCPUs (AMD EPYC, Intel Xeon).", "r²SCAN+rVV10 force constants in VASP, 3 runs (113 to 114 atoms): 604 to 1,237 s each on 16 vCPUs (AMD EPYC, Intel Xeon).", "r²SCAN+rVV10 elastic constants in VASP, 6 runs (113 to 115 atoms): 1,033 to 1,972 s each on 16 vCPUs (AMD EPYC, Intel Xeon).", "HSE06 levels in VASP, 4 runs (113 to 115 atoms): 99 to 522 s each on 16 vCPUs (AMD EPYC, Intel Xeon).", "r²SCAN optical spectrum in VASP, 4 runs (113 to 115 atoms): 698 to 906 s each on 16 vCPUs (AMD EPYC).", "r²SCAN response to a field in VASP (again, by damped steps, as the Born charges had missed their sum rule), 2 runs (113 to 114 atoms): 6,945 to 7,298 s each on 16 vCPUs (AMD EPYC).", "r²SCAN response to a field in VASP, with no result: 138 s on 16 vCPUs (AMD EPYC)."]}